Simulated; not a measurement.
{"formula": "SrDy2O4", "space_group": "Pnma", "property": "Bader charges", "method": {"name": "r²SCAN, with Bader's analysis of the density", "program": "our DFT code", "known_error": "In our tests on ten compounds of lanthanides with 4f in the core, our DFT code's charge on the lanthanide was 0.03 to 0.08 e higher than VASP's, and no other element's differed by more."}, "notes": ["A Bader charge is not an oxidation state: in a salt it's usually smaller, and in an alloy it also counts how the atoms share the space.", "Our own script averages the atoms' charges, and gives any maximum of the density on a bond between two like atoms of a non-metal or metalloid to those atoms.", "The remaining notes are on the crystal's structure and ground state.", "Dy is calculated as trivalent, with its 4f electrons held in the core, so their moment and levels are left out. Its PAW file is pslibrary's, regenerated with an added f projector that was set by agreement with VASP.", "The gap in r²SCAN is usually too narrow, but the 4f levels that are left out, above all Pr's and Tb's, can really lie inside a wide gap, and make the real one narrower still."], "values": {"mean_charges_e": {"Sr": 1.57, "Dy": 2.13, "O": -1.46}, "mean_basin_volumes_Å3": {"Sr": 16.3, "Dy": 13.5, "O": 14.7}}, "structure": {"cell": {"a": 10.054, "b": 3.409, "c": 11.91}, "sites": [["Sr", "4c", 0.2479, 0.25, 0.1496], ["Dy", "4c", 0.0765, 0.25, 0.8892], ["Dy", "4c", 0.0782, 0.25, 0.3883], ["O", "4c", 0.0739, 0.25, 0.5778], ["O", "4c", 0.2879, 0.25, 0.8247], ["O", "4c", 0.3738, 0.25, 0.5195], ["O", "4c", 0.4861, 0.25, 0.2836]], "relaxed_in": "r²SCAN", "starting_structure": "a calculated one from the Materials Project"}, "ground_state": {"method": "r²SCAN", "program": "our DFT code", "energy_above_hull_meV_per_atom": 0, "magnetic_order_without_4f_moments": "none"}, "run_times": {"this_property": ["Our DFT code, r²SCAN single point with Bader charges (28 atoms, 96 k-points): 17 s on 16 vCPUs (AMD EPYC)."]}}